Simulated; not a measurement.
{"formula": "PbCl2", "space_group": "Pnma", "property": "barrier to an ion's migration", "of": {"ion": "Cl", "charge": -1, "mechanism": "vacancy", "path": "the easiest that leads in all three directions"}, "method": {"name": "r²SCAN+rVV10 in a supercell, on paths from nudged elastic bands in the learned potential PET-MAD", "program": "The DFT code, with UPET 0.3.1 and ASE 3.30 for the paths", "known_error": "For halide vacancies in seven simple salts in our tests, plain r²SCAN missed measured barriers by about 0.15 eV on average, and made the fluorides' too low."}, "notes": ["The barrier is the least energy, above the lowest form of one isolated vacancy, at which the hops that were found join into one network in three directions. The energy to make the vacancy, its binding to other defects, and zero-point motion are left out.", "The supercell has 48 atoms and repeats every 11.8 Å, with the crystal's lattice held. The vacancy is made by removing Cl⁻, against a uniform background charge, so no polaron goes with it.", "The potential's own figures and the neighbours at the saddle come from structures that the learned potential PET-MAD relaxed and DFT didn't. The potential was trained on r²SCAN, and has no notion of charge.", "An element's sites are numbered in the order in which the structure lists them.", "The search follows a limited number of forms and hops, and can miss a lower path.", "Fixed settings of the search for hops, unless a run says otherwise: BFGS relaxes the defect's forms to 0.015 eV/Å or for 150 steps, whichever comes first. Each hop is first relaxed halfway along, in up to 5 of the roomiest ways past the atoms in between. Only hops that may bear on a barrier, and a few more, get a band, by one of those ways. Another way gets one only if its middle lies below that band's top, so a lower way can be missed. A band starts with 5 to 9 images between its ends, and has springs of 1 eV/Å² and the improved tangent. FIRE moves it to 0.3 eV/Å or for 25 steps, and then, with its top image climbing and looser limits for the others, to 0.04 eV/Å or for 80 steps. A band that passes a resting place is split there. A top image that hasn't settled is then moved on its own, by BFGS. A hop is given up if its ends relax to other places, if over 0.12 eV/Å is left on its top image, or if an atom jumps over 2.2 Å between images. In a larger cell BFGS relaxes each form and saddle to 0.01 eV/Å or for 110 steps, with a saddle kept from moving along its unstable mode, or along its band if none is found. It counts as lost there if its fastest atom's distance to one of its 4 nearest neighbours changes by over 0.3 Å. Any band still running 120 minutes into the search is stopped, and so is any relaxation at 180 minutes.", "Fixed settings of the denser bands in PET-MAD: up to 12 hops that still have no saddle, and may decide the easiest path or the barrier that was asked for, get such bands from two starts, and keep the lower. Those have 7 to 35 images between their ends, whatever number the run has set, and springs of 5 eV/Å². FIRE moves them whole for up to 250 steps, and only then do their top images climb, by BFGS. They are given up 220 minutes into the search, and in this potential the search's other two limits on time are 180 minutes longer than usual.", "Fixed settings of DFT's correction of a hop: it takes up to 10 quasi-Newton steps, which start from the potential's force constants and move no atom over 0.2 Å. They end once the next is predicted to change the energy by under 0.02 eV, or 0.06 after the last that is allowed, and that change is added. A saddle whose first forces reach 0.15 eV/Å (rms) is also tested by a step off it, if any step is left.", "The values leave out spin–orbit coupling.", "The remaining notes are on the crystal's structure and ground state.", "Without spin–orbit coupling, the gap in r²SCAN+rVV10 of a halide of Tl or Pb is typically about 10% too narrow.", "With spin–orbit coupling a gap in r²SCAN+rVV10 is usually too narrow, so it needn't be nearer the real one than the gap without."], "caution": "Some of these results are doubtful; see the notes after them.", "values": {"barrier_in_all_three_directions_eV": 0.31, "hops_calculated_in_DFT": [{"between": "Cl2 and Cl1", "length_Å": 3.5, "saddle_above_the_lowest_form_eV": 0.22}, {"between": "Cl2 and Cl1", "length_Å": 3.58, "direction": "in the ac plane", "saddle_above_the_lowest_form_eV": 0.23}, {"between": "Cl2 and Cl1", "length_Å": 3.51, "saddle_above_the_lowest_form_eV": 0.31}], "energy_above_the_lowest_form_eV": {"Cl2": 0.0, "Cl1": 0.15}, "neighbours_of_the_moving_ion": {"at_the_limiting_saddle": "3 Pb at 2.85 to 3.03 Å and 5 Cl at 3.25 to 3.76 Å", "nearest_other_atom_there": "Cl at 4.08 Å", "nearest_Pb_there_had_they_not_moved": "2.63 to 3.30 Å", "nearest_Pb_when_it_is_on_its_lattice_site": "3 at 2.86 to 3.05 Å"}, "by_the_learned_potential_alone": {"barrier_in_all_three_directions_without_size_correction_eV": 0.36, "energies_along_the_limiting_hop_without_size_correction_eV": [0.0, 0.19, 0.35, 0.36, 0.32, 0.24, 0.15], "limiting_hop_bows_by_Å": 0.1}}, "structure": {"cell": {"a": 7.564, "b": 4.52, "c": 9.05}, "sites": [["Pb", "4c", 0.2382, 0.25, 0.0966], ["Cl", "4c", 0.0207, 0.25, 0.8382], ["Cl", "4c", 0.1422, 0.25, 0.4247]], "relaxed_in": "r²SCAN+rVV10", "starting_structure": "a measured one from the Crystallography Open Database"}, "ground_state": {"method": "r²SCAN+rVV10", "program": "dft", "energy_above_hull_meV_per_atom": 0, "magnetic_order": "none"}, "notes_on_the_results": {"notes": ["As the potential relaxes it in this supercell, without DFT, the vacancy is lowest at Cl2. It is 0.15 eV higher at Cl1.", "For the lowest vacancy, the limiting saddle, the other form and the other saddles, DFT's energy is that of a structure which the potential relaxed and DFT didn't, since DFT's forces on it were already small.", "The barrier isn't corrected for the strain between the defect and its periodic copies, which is often worth 0.1 eV. The potential's correction, from a cell of 288 atoms (19.8 Å), wasn't applied, since its energies shift there against each other by up to 0.10 eV, which for an anion's vacancy may come from a change of its charge in the potential, and not from strain.", "On the potential's vacancy and saddle, r²SCAN+rVV10 found forces of 0.03 eV/Å (rms), for which the change from relaxing, under 0.02 eV, was only estimated.", "Of 10 candidate hops, the potential has a finished band for 7. With no correction for the cell's size, it has the limiting hop's top at 0.36 eV. The lowest hops that this calculation left to the potential are one from Cl2 to Cl1, of 3.85 Å in the ac plane, with its top at 0.81 eV; one from Cl1 to Cl1, of 4.11 Å in the ac plane, at 1.12 eV; one from Cl2 to Cl2, of 4.93 Å in the ac plane, at 1.68 eV. Those with no finished band include one from Cl2 to Cl2, of 3.40 Å, whose roughly relaxed middle lies at 0.45 eV.", "The easiest path, which crosses the crystal along b, takes 0.25 eV with a size correction, by a calculation that rests partly on structures which only the potential relaxed.", "To the potential this lattice is squeezed, with a mean pressure of 1.2 GPa, which can shift its own values.", "In the supercell the potential has 0.27 eV for the saddle that limits its own easiest path, and on the same structures, with no atom moved, a second potential, PET-OMat, has 0.24 eV."]}, "run_times": {"this_property": ["The learned potential PET-MAD, relaxations and nudged elastic bands for a vacancy's hops, then single points of the smaller cell in PET-OMat (47 atoms, at least 7 paths, minima and saddles relaxed again with 287 atoms): 2.9 min on 16 vCPUs (AMD EPYC).", "The learned potential PET-MAD, finite-difference Hessian to precondition DFT's steps, 5 runs (47 atoms): 25 to 43 s each on 4 vCPUs (AMD EPYC), summing to 2.6 min.", "r²SCAN+rVV10 single point, 5 runs (47 atoms, 1 k-point, charged cell): 8 to 10 s each on 4 vCPUs (AMD EPYC), summing to 44 s.", "Together these used 60 vCPU-minutes."]}}